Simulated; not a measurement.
{"formula": "TiNi4Pt", "space_group": "F-43m", "property": "magnetic ordering temperature, exchange couplings and magnons", "method": {"name": "r²SCAN linear response, with a classical Monte Carlo", "program": "The DFT code and UppASD 6.0.2"}, "notes": ["The spins are turned slightly, with all the electrons free to relax, and the energy is mapped on E = −Σ J e·e over pairs of unit vectors, so a positive J favours parallel spins.", "The Curie–Weiss temperature is much rougher than an ordering temperature, and can have the wrong sign where couplings compete.", "A coupling's neighbours are the number of such pairs that an atom of its first site has, on average.", "The values leave out spin–orbit coupling."], "caution": "Some of these results are doubtful; see the notes after them.", "structure": {"cell": {"a": 6.596}, "sites": [["Ti", "4a", 0, 0, 0], ["Ni", "16e", 0.6245, 0.6245, 0.6245], ["Pt", "4c", 0.25, 0.25, 0.25]], "relaxed_in": "r²SCAN", "starting_structure": "a calculated one from the Alexandria database"}, "values": {"curie_temperature_K": 117, "mean_field_temperature_K": 186, "curie_weiss_temperature_K": 186, "model_keeps_the_order": true, "magnon_bandwidth_meV": 473, "mean_spins_with_what_they_induce_μB": {"Ni": 0.32}, "chief_couplings": [{"pair": "Ni–Ni", "distance_Å": 2.32, "neighbours": 3, "J_meV": 10.7}, {"pair": "Ni–Ni", "distance_Å": 2.34, "neighbours": 3, "J_meV": 4.8}, {"pair": "Ni–Ni", "distance_Å": 4.04, "neighbours": 12, "J_meV": 0.39}, {"pair": "Ni–Ni", "distance_Å": 4.66, "neighbours": 6, "J_meV": -1.3}, {"pair": "Ni–Ni", "distance_Å": 4.66, "neighbours": 6, "J_meV": -0.2}, {"pair": "Ni–Ni", "distance_Å": 6.16, "neighbours": 12, "J_meV": 0.4}, {"pair": "Ni–Ni", "distance_Å": 7.0, "neighbours": 6, "J_meV": -0.8}, {"pair": "Ni–Ni", "distance_Å": 7.0, "neighbours": 6, "J_meV": 0.3}, {"pair": "Ni–Ni", "distance_Å": 7.0, "neighbours": 6, "J_meV": -0.1}]}, "ground_state": {"method": "r²SCAN", "program": "dft", "energy_above_hull_meV_per_atom": 48, "magnetic_order": "ferromagnetic"}, "notes_on_the_results": {"notes": ["In this calculation it is a metal. The moment on Ti (0.21 μB) counts as induced, and not as a spin. Induced moments are by Hirshfeld's partitioning.", "All of one atom's couplings add up to: Ni +48.0 meV. The model fades them out between 12 and 24 Å, and each sum is of the faded ones, though the chief couplings are given whole.", "In the model this order is stable against every small turn, so no spiral, canting or other order lies lower.", "Moments this small change their size as they turn, which the model leaves out, so the temperatures may be wrong by a factor of two or more. Couplings that oppose this order cancel 31% of those that favour it. The Monte Carlo's figure is sensitive to errors in that share.", "The magnons are from linear spin-wave theory without anisotropy, and the stiffness D of ħω = Dq² is 276 meV Å². That is an exchange stiffness A of 2.0 pJ/m. But the long waves depend too much on distant couplings for that to be given as a value. The higher magnons would be broadened by the electrons' spin flips. The model holds these small moments at a fixed size, so its magnons may be far off.", "The response is on a k-mesh of 1,331 points, with a smearing of 0.1 eV.", "A metal's distant couplings converge slowly. In our test on 142 metals of up to 16 atoms, by the force theorem, a k-mesh 1.5 times as fine, with the couplings faded out by 36 Å, changed the mean-field temperature by a median 1%. It changed those stiffnesses and magnon speeds that we would give as values by a median 3%, and one in ten by over 14%, and it reversed the order's stability against small turns in 9 of the metals.", "The remaining notes are on the crystal's structure and ground state.", "DFT often gives a metal weak moments that the real one lacks, so this one's may not be real."]}, "run_times": {"this_property": ["r²SCAN single point (6 atoms, 6×6×6 k-mesh, spin-polarised, light settings): 7 s on 4 vCPUs (AMD EPYC).", "r²SCAN single point with exchange couplings (6 atoms, 11×11×11 k-mesh, spin-polarised): 8.7 min on 8 vCPUs (Intel Xeon).", "UppASD, classical Heisenberg Monte Carlo temperature scan with the model's ground state and spin waves (4 spins and 6,464 couplings per cell, supercells of some thousands of spins): 9.2 min on 4 vCPUs (AMD EPYC).", "Together these used 1.8 vCPU-hours."]}}